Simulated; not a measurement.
{"formula": "WS2", "space_group": "P6_3/mmc", "property": "point defect", "of": {"defect": "Ge on W's site"}, "method": {"name": "r²SCAN+rVV10 supercell at one k-point, searched from several starting structures in PBEsol, corrected for its size, and set against HSE06's band edges, with the energies of the states that are stable or nearly so from a larger supercell of 114 atoms", "program": "VASP 6.6.1, with our DFT code for the band edges and the permittivity, and pydefect 0.10.1 for the correction", "known_error": "This sort of defect wasn't checked systematically, but donors' levels deeper than 0.1 eV were 0.4 eV from measured ones on average, and anion vacancies' 0.6 eV; formation energies were 0.5 eV off for Schottky and Frenkel pairs, nearly all in halides, and a like calculation of neutral oxygen vacancies was 0.8 eV off; those tests had no larger supercell."}, "notes": ["Charges from +2 to −2 were calculated, in a supercell of 54 atoms whose images lie 9.5 Å apart. There, at one mean-value k-point, away from Γ, VASP relaxed 19 defect structures with PBEsol, and then, with r²SCAN+rVV10, the best at each charge that the defect held. A relaxation stops, often at its first step in the second functional, once it is predicted to gain under 4 meV more in the first or 8 meV in the second, and that gain is counted. One that runs out of steps may have up to 50 meV left. The size correction (after Kumagai and Oba) uses a static permittivity of 5.4 to 13.3 by axis.", "The remaining notes are on the crystal's structure and ground state.", "The gap in r²SCAN+rVV10 is typically 20 to 30% too narrow, by our tests."], "caution": "Some of these results are doubtful; see the notes after them.", "values": {"host_band_gap_eV": 1.58, "stable_charges": [0, -1, -2], "transition_levels": [{"charges": "0/-1", "above_valence_band_eV": 0.34, "below_conduction_band_eV": 1.23}, {"charges": "-1/-2", "above_valence_band_eV": 0.92, "below_conduction_band_eV": 0.66}], "formation_energy_with_fermi_level_at_valence_band_top_eV": {"+2": 4.61, "+1": 4.0, "0": 3.86, "-1": 4.2, "-2": 5.12}, "formation_energy_with_fermi_level_in_mid_gap_eV": 3.41, "growth_for_these_energies": {"favours_the_defect": "most", "chemical_potentials_from_elements_at_0_K_eV": {"Ge": -1.2, "W": -2.75}, "in_equilibrium_with": ["solid GeS₂ from the Materials Project"]}, "unpaired_electrons": {"0": null, "-1": 1, "-2": 0}, "capture_of_a_carrier": {"charge_before": -2, "captures": "hole", "zero_phonon_line_eV": 0.91, "relaxation_energy_eV": 0.04, "mean_phonon_energy_meV": null, "huang_rhys_factor": null, "classical_barrier_to_nonradiative_capture_eV": null, "emission_peak_if_radiative_eV": 0.88, "emission_width_at_300_K_eV": 0.1}}, "structure": {"cell": {"a": 3.17, "c": 12.492}, "sites": [["W", "2c", "1/3", "2/3", 0.25], ["S", "4f", "1/3", "2/3", 0.6249]], "relaxed_in": "r²SCAN+rVV10", "starting_structure": "a measured one from the Crystallography Open Database"}, "ground_state": {"method": "r²SCAN+rVV10", "program": "our DFT code", "energy_above_hull_meV_per_atom": 0, "magnetic_order": "none"}, "notes_on_the_results": {"notes": ["Aligned by the mean electrostatic potential, HSE06's valence-band top lies 0.23 eV below r²SCAN+rVV10's, and its conduction-band bottom 0.20 eV above r²SCAN+rVV10's, whose gap is 1.15 eV with the supercell's settings. These values leave out spin–orbit coupling, which narrows the ground state's gap by 0.05 eV. Unless it is said below, a deep level stays put while those edges move, so its depth changes by that edge's shift.", "With r²SCAN+rVV10, VASP also relaxed the states that are stable or nearly so in a larger supercell, of 114 atoms whose images lie 13.8 Å apart, and corrected them likewise. That changed their energies by +0.11 eV at +1, +0.16 eV at 0, +0.02 eV at −1 and −0.22 eV at −2. The results include those changes, while the structures, the relaxation that follows a capture and any other state's energy are the first cell's. Counting from the valence-band top, the first cell alone gave (0/−1) at 0.48 eV; (−1/−2) at 1.16 eV. A still larger cell might move (0/−1) and (−1/−2) by up to as much again, either way.", "No positive state was found to be stable in the gap (though the crossing (+1/0) lies only 0.15 eV inside the valence band).", "At a charge of 0, with two unpaired electrons and 85% of the atoms' spin on six W, it has 6 S at 2.43 Å, where W had 6 S at 2.41 Å. At a charge of −1, with one unpaired electron and 76% of the atoms' spin on four W, it has 6 S at 2.40 to 2.47 Å, where W had 6 S at 2.41 Å. At a charge of −2, it has 6 S at 2.40 to 2.43 Å, where W had 6 S at 2.41 Å.", "At a charge of −2 the defect can capture a hole from the valence-band top, which frees 0.91 eV. The atoms then move, by 1.1 amu^½ Å in mass-weighted distance, and give 0.04 eV to phonons, so the emission peaks at 0.88 eV. They relax too little within the cell for the phonons' energy to be told from noise, but by a classical estimate the band is 0.10 eV wide at half its height at 300 K. As it came, that energy is 28 meV, for a Huang–Rhys factor of 1.4, which is only for information. The two states' parabolas cross 5.0 eV up, which is the classical barrier to capture without light. Any error in HSE06's gap passes into these energies. With so little relaxation the barrier can't be told from noise either. In our tests in GaN, this method's emission peaks were 0.15 to 0.9 eV too low.", "The spin isn't settled, since in the first supercell, with no unpaired electrons the charge of 0 lies only about 0.02 eV higher than with two.", "At a charge of +2, where it isn't stable, the last carriers may be the band's own, which only so small a cell holds near the defect. Each charge's spin was chosen at a k-point that splits degenerate levels, and in PBEsol unless another came close there, so a higher one may be the true one. An electron that might trap itself beside it wasn't sought. Only the nearest neighbours are listed, so longer bonds may be left out.", "The functionals r²SCAN+rVV10, HSE06 and DD-RSH-CAM agree that this defect can turn negative (an acceptor level), and that it is stable at a charge of 0, −1 and −2. A level counts here however deep it is, and needn't dope the crystal. Further charges may be stable in HSE06 and DD-RSH-CAM. Of the levels that can be compared, (−1/−2) differs most: r²SCAN+rVV10, HSE06 and DD-RSH-CAM put it 58%, 62% and 62% of the way up their gaps, and differ by 4% of the gap. These results aren't independent: each hybrid starts from r²SCAN+rVV10's structures and spins and tries no other charge, and r²SCAN+rVV10 takes HSE06's band edges.", "Across a series of dopants on W's site in this crystal, r²SCAN+rVV10, HSE06 and DD-RSH-CAM agree on the trend of the levels that all three give as values. Among 7 dopants, 22 pairs of those levels have the same charges and lie at least 5% of the gap apart in some functional, and all three put 22 of these pairs in the same order. That leaves out any level that one of them doesn't settle, on which they may agree less. On whether a dopant can turn positive, negative, both or neither anywhere in the gap, they agree for 7 of the 7 whose stable charges all three give."]}, "run_times": {"this_property": ["Our DFT code, r²SCAN single point, 2 runs (6 atoms): 5 s (98 k-points) and 5 s (432 k-points) on 4 vCPUs (AMD EPYC).", "Our DFT code, r²SCAN single point with band energies, 4 runs (6 atoms): from 4 s (98 k-points, bands at 7 k-points) to 5 s (98 k-points, bands at 21 k-points) on 4 vCPUs (AMD EPYC), summing to 18 s.", "Our DFT code, HSE06 single point with band energies (6 atoms, 243 k-points, bands at 4 k-points): 33 s on 16 vCPUs (AMD EPYC).", "Our DFT code, r²SCAN DFPT Γ-point phonons, permittivity and Born charges with their ground state (6 atoms, 243 k-points, further k-points of its own for the field's response): 18 s on 16 vCPUs (AMD EPYC).", "pydefect, finite-size charge corrections, 24 runs: 2 to 3 s each on 4 vCPUs, summing to 49 s.", "Its runs, timed or not, include those on the perfect crystal, and any on an element, but not those behind its hull of competing phases."]}}